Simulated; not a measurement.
{"formula": "CaZnIrO5", "space_group": "C2/c", "property": "orbital make-up of the electronic states", "method": {"name": "r²SCAN, with Löwdin's projections of the states", "program": "our DFT code", "known_error": "In our tests on 61 crystals, our DFT code and VASP agreed within 0.05 eV on a centre and 1 point on a share nine times in ten, but another choice of orbitals often changes a share by 10 to 60% of itself, and typically moves a centre by 0.1 eV, or by 0.3 for an early metal's d and 0.7 for a metal's p."}, "notes": ["Our DFT code projects the states on free atoms' orbitals, made orthogonal by Löwdin's method, and our own script averages over energy, so counts and shares are approximate.", "A shell's centre is the mean energy of the middle 80% of its filled states, over all its element's atoms, and its marks are the means around their 10% and 90% points. Its count includes its share of the bonds, so a formally empty shell has one too.", "What a shell has below the lowest energy that is counted, as in the 2s bands of N, O and F, is left out, so its count can be short.", "In our tests against measurement (in arXiv:1505.05245 and arXiv:2007.11150), r²SCAN put the d states of Zn and Cd 1.6 to 3.2 eV too high.", "Energies are from the valence-band top, and states are counted down to −12 eV, or −17 for Zn 3d. A shell may have gaps between its marks, so its centre is a mean and needn't be a level. Weight in a distant band can pull a mark far out, and the centre too.", "The shares of the highest filled and the lowest empty state are means over any states that are degenerate with them. Those within 0.3 eV can differ, since a flatter band nearby can outweigh that state.", "The rest of the states lies in shells that aren't named, such as most elements' outer s, or in no orbital, as between the atoms. Most metals' empty p shells aren't projected on, so their neighbours' counts and shares take in part of that weight.", "The empty d shell of Ca is projected on for the shares, and not for the counts.", "The d shell of Ca is wide enough to take in part of the neighbours' states, so its weight in the filled states can be too high.", "These states are calculated without spin–orbit coupling, which would split Ir 5d, and could mix or swap the make-up of the band edges.", "The remaining notes are on the crystal's structure and ground state.", "The ground state's band edges weren't searched for again with spin–orbit coupling, so its gap with that may be too wide. The ground state's two gaps alone don't show whether spin–orbit coupling has inverted the bands.", "With spin–orbit coupling a gap in r²SCAN is usually too narrow, unless the bands are inverted, so it needn't be nearer the real one than the gap without.", "The magnetic orders were compared without spin–orbit coupling, which is strong on Ir, and can change which is lowest.", "r²SCAN can choose the wrong magnetic order, or give one to a crystal that really has none."], "caution": "The crystal's structure or ground state is in some doubt; see the notes after the results.", "values": {"filled_shells": {"Zn 3d": {"electrons_per_atom": 9.9, "centre_eV": -5.08, "lower_mark_eV": -6.4, "upper_mark_eV": -2.6}, "Ir 5d": {"electrons_per_atom": 6.0, "centre_eV": -5.0, "lower_mark_eV": -7.4, "upper_mark_eV": -0.5}, "O 2p": {"electrons_per_atom": 5.0, "centre_eV": -3.22, "lower_mark_eV": -6.7, "upper_mark_eV": -0.9}}, "shares_within_0.3_eV_of_the_valence_band_top_percent": {"O 2p": 62, "Ir 5d": 31, "Zn 3d": 4, "Ca 3d": 1, "the rest": 3}, "shares_within_0.3_eV_of_the_conduction_band_bottom_percent": {"O 2p": 47, "Ir 5d": 46, "Zn 3d": 2, "Ca 3d": 2, "the rest": 4}, "shares_of_the_highest_filled_state_percent": {"O 2p": 70, "Ir 5d": 25, "Zn 3d": 4, "the rest": 2}, "shares_of_the_lowest_empty_state_percent": {"Ir 5d": 48, "O 2p": 44, "Ca 3d": 1, "Zn 3d": 1, "the rest": 6}}, "structure": {"cell": {"a": 6.428, "b": 9.24, "c": 7.143, "beta": 111.55}, "sites": [["Ca", "4e", 0, 0.3434, 0.25], ["Zn", "4e", 0, 0.6863, 0.25], ["Ir", "4a", 0, 0, 0], ["O", "4e", 0, 0.0808, 0.25], ["O", "8f", 0.1131, 0.1871, 0.6022], ["O", "8f", 0.1946, 0.4453, 0.9433]], "relaxed_in": "r²SCAN", "starting_structure": "a calculated one from the Alexandria database"}, "ground_state": {"method": "r²SCAN", "program": "our DFT code", "energy_above_hull_meV_per_atom": 42, "magnetic_order": "antiferromagnetic"}, "notes_on_the_results": {"notes": ["The remaining notes are on the crystal's structure and ground state.", "Without a U, the gap in r²SCAN of a compound with moments on an open d shell can be several times too narrow."]}, "run_times": {"this_property": ["Our DFT code, r²SCAN single point with density of states, 2 runs (32 atoms, 100 k-points, 540-point k-mesh for the density of states, spin-polarised): 95 s to 1.8 min each on 16 vCPUs (AMD EPYC).", "Of these, the runs added for the analysis of the shells (methods run: r²SCAN) used 25 vCPU-minutes.", "Of these, the runs added for the analysis of the band edges (methods run: r²SCAN) used 29 vCPU-minutes.", "A calculation may also rest on runs that weren't added for it."]}}